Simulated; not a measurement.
{"formula": "Y2Ni5P3", "space_group": "Cmc2_1", "property": "electric field gradients and quadrupole couplings", "method": {"name": "r²SCAN", "program": "our DFT code", "known_error": "In our tests on 74 crystals, 83 quadrupole couplings of various elements lay typically 10% from the measured ones, and within 25% four times in five, though small ones can be far off."}, "notes": ["The gradients are for atoms at rest. Vzz is the tensor's principal value of largest size. A coupling is the size of eQVzz/h, for the isotope's tabulated quadrupole moment Q (Stone, IAEA, INDC(NDS)-0833, 2021). A site's number counts its element's sites in the structure's order."], "caution": "Some of these results are doubtful; see the notes after them.", "values": {"sites": {"Y1": {"Vzz_1e21_V_per_m2": -4.66, "asymmetry": 0.5}, "Y2": {"Vzz_1e21_V_per_m2": 4.8, "asymmetry": 0.44}, "Ni1": {"Vzz_1e21_V_per_m2": -3.5, "asymmetry": 0.47, "Vzz_axis": "along a", "isotope": "61Ni", "quadrupole_coupling_size_MHz": 13.7, "highest_NQR_line_MHz": 7.11}, "Ni2": {"Vzz_1e21_V_per_m2": -1.59, "asymmetry": 0.72, "Vzz_axis": "at 89° to its shortest bond (to P)", "isotope": "61Ni", "quadrupole_coupling_size_MHz": 6.24, "highest_NQR_line_MHz": 3.38}, "Ni3": {"Vzz_1e21_V_per_m2": 1.0, "asymmetry": 0.59, "Vzz_axis": "at 20° to its shortest bond (to P)", "isotope": "61Ni", "quadrupole_coupling_size_MHz": 3.93, "highest_NQR_line_MHz": 2.08}, "Ni4": {"Vzz_1e21_V_per_m2": 2.23, "asymmetry": 0.66, "Vzz_axis": "along a", "isotope": "61Ni", "quadrupole_coupling_size_MHz": 8.75, "highest_NQR_line_MHz": 4.68}, "Ni5": {"Vzz_1e21_V_per_m2": 2.55, "asymmetry": 0.99, "isotope": "61Ni", "quadrupole_coupling_size_MHz": 10.0, "highest_NQR_line_MHz": 5.76}, "P1": {"Vzz_1e21_V_per_m2": 1.87, "asymmetry": 0.96}, "P2": {"Vzz_1e21_V_per_m2": -1.52, "asymmetry": 0.39}, "P3": {"Vzz_1e21_V_per_m2": -1.45, "asymmetry": 0.31}}}, "structure": {"cell": {"a": 3.748, "b": 23.11, "c": 6.662}, "sites": [["Y", "4a", 0, 0.0503, 0], ["Y", "4a", 0, 0.3412, 0.1654], ["Ni", "4a", 0, 0.0674, 0.5847], ["Ni", "4a", 0, 0.2137, 0.9808], ["Ni", "4a", 0, 0.2191, 0.3585], ["Ni", "4a", 0, 0.3467, 0.6695], ["Ni", "4a", 0, 0.4434, 0.8434], ["P", "4a", 0, 0.1231, 0.3316], ["P", "4a", 0, 0.2528, 0.6714], ["P", "4a", 0, 0.4698, 0.1857]], "relaxed_in": "r²SCAN", "starting_structure": "a calculated one from the Alexandria database"}, "ground_state": {"method": "r²SCAN", "program": "our DFT code", "energy_above_hull_meV_per_atom": 77, "magnetic_order": "none"}, "notes_on_the_results": {"notes": ["By Löwdin's projections, Ni1's d orbitals hold 8.91 electrons, and dxy + dx²−y² − (dxz + dyz)/2 − dz² is +0.05, with z along the axis of Vzz; Ni4's d orbitals hold 8.89 electrons, and dxy + dx²−y² − (dxz + dyz)/2 − dz² is +0.08, with z along the axis of Vzz; Ni5's d orbitals hold 8.90 electrons, and dxy + dx²−y² − (dxz + dyz)/2 − dz² is +0.07, with z along the axis of Vzz. These counts move charge from anions to cations, so they compare only between sites with like neighbours, and to about 0.03 electron. A positive imbalance makes Vzz more positive, but uneven p orbitals, which aren't counted, often outweigh it.", "The gradient at Ni1, Ni2, Ni3, Ni4 and Ni5 is less sure than the known error says. In our repeats of gradients over 0.3 × 10²¹ V/m² that passed our other checks, our DFT code's and VASP's sizes differed by over a quarter at 17 of 48 sites of Ni and 12 of 44 of Ir, against 4% of all others.", "At Y1, Y2, P1, P2 and P3, a coarser mesh of k-points may change the gradient by up to a quarter, or by 0.04 × 10²¹ V/m² where it is small.", "Where the asymmetry is near 1, Vzz's sign and axis say little."]}, "run_times": {"this_property": ["Our DFT code, r²SCAN single point with electric field gradients, 2 runs (20 atoms): 72 s (360 k-points) and 3.0 min (864 k-points) on 16 vCPUs (Intel Xeon).", "Our DFT code, r²SCAN single point (20 atoms, 360 k-points): 35 s on 16 vCPUs (AMD EPYC).", "Together these used 77 vCPU-minutes."]}}